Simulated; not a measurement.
{"formula": "BeO", "space_group": "P6_3mc", "property": "a U for most anions' p and metals' d shells, and the gap", "method": {"name": "ACBN0, starting from the crystal as relaxed in r²SCAN", "program": "Octopus 16.4; Quantum ESPRESSO 7.5", "run_in": "PBEsol+U by ACBN0", "as_run": ["Octopus calculated a U, less its J, for each shell below, from its own orbitals and occupations by ACBN0, self-consistently in PBEsol, without spin or spin–orbit coupling and with no atom moved."], "by_quantity": ["band gap: PBEsol with ACBN0's U's"], "in_general": "ACBN0 gives most anions' p shells and most metals' filled or filling d shells a U, from their Hartree–Fock energy, self-consistently in PBEsol without spin–orbit coupling. Its orbitals aren't orthogonalised, which can change gaps by 1 eV. A magnet starts from its ground state's order, and its orbitals' states aren't searched. On 67 crystals, four magnetic, our tests missed measured gaps by 0.5 eV on average, and by up to 2.4. Octopus calculates the U's and the bands, and Quantum ESPRESSO checks the gap with the same U's. Our own scripts read the gaps from them."}, "notes": ["Octopus calculated a U, less its J, for each shell below, from its own orbitals and occupations by ACBN0, self-consistently in PBEsol, without spin or spin–orbit coupling and with no atom moved.", "Hubbard U: O 2p 9.68 eV. No other shell gets one. A state counts towards a U by its share on that shell, so the U is smaller, often by half, where the shell's band mixes with another.", "The band edges were sought on the k-mesh, and at the ground state's own edges and nearest valleys."], "structure": {"cell": {"a": 2.69, "c": 4.37}, "sites": [["Be", "2b", "1/3", "2/3", 0], ["O", "2b", "1/3", "2/3", 0.3777]], "relaxed_in": "r²SCAN", "starting_structure": "a measured one from the Crystallography Open Database"}, "values": {"band_gap_by_ACBN0_in_eV": 10.92, "mean_U_of_the_most_electronegative_anion's_p_shell_by_ACBN0_in_eV": 9.7}, "notes_on_the_results": {"notes": ["Band gap: those U's give 10.92 eV (Quantum ESPRESSO, which checks it, gives 10.89 eV). It is direct. In plain PBEsol, on the same structure, the gap is 7.61 eV."]}, "run_times": {"this_calculation": ["Octopus, PBEsol ACBN0 self-consistent DFT+U ground state with a second run without U (4 atoms, 144 k-points, 16×16×26 real-space grid): 51 s on 16 vCPUs (AMD EPYC)."]}}